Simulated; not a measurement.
{"formula": "Rb4EuBr6", "space_group": "R-3c", "property": "relaxed structure and formation energy", "method": {"name": "r²SCAN+rVV10", "program": "dft"}, "notes": ["A learned potential took the relaxation's first steps, and DFT finished it. No distortion of lower symmetry was looked for, except any that an order of spins or orbitals brings, so the crystal may be unstable against one.", "The hull is built from a list of measured and predicted phases of these elements, in the same method. Most of those were relaxed by a learned potential and then loosely by DFT, which in a few left the potential's cell as it was.", "A label such as Rb1 counts that element's sites, in the structure's order.", "The formation energy is relative to bcc Rb, distorted bcc Eu (antiferromagnetic in r²SCAN+rVV10) and solid Br₂.", "Our list of phases has no other structure of this formula, so none was compared.", "r²SCAN can make the volume of a compound of divalent Eu 5% too small.", "r²SCAN+rVV10 can choose the wrong magnetic order, or give one to a crystal that really has none."], "caution": "Some of these results are doubtful; see the notes after them.", "values": {"formation_energy_eV_per_atom": -2.082, "energy_above_hull_meV_per_atom": 9, "cohesive_energy_eV_per_atom": 3.41, "band_gap_eV": 1.06, "gap_is_direct": true, "least_direct_gap_eV": 1.06, "density_g_per_cm3": 3.92, "volume_Å3_per_atom": 37.51, "magnetic_order": "ferromagnetic", "kind_of_order_is_decided_in_this_method": false, "net_moment_μB_per_formula_unit": 7.0, "dimensions_of_bonding": 3, "is_polar": false, "nearest_neighbours_Å": {"Eu–Br": 2.99, "Rb–Br": 3.39}, "neighbours": {"Rb1": "6 Br at 3.39 Å [distorted RbBr₆ trigonal prism]", "Rb2": "8 Br at 3.53 to 3.68 Å", "Eu": "6 Br at 2.99 Å [EuBr₆ octahedron]", "Br": "1 Eu at 2.99 Å and 5 Rb at 3.39 to 3.68 Å"}, "lowest_mixture_of_other_formulas": [{"formula": "RbBr", "space_group": "Pm-3m", "share_of_atoms": 0.636, "formation_energy_eV_per_atom": -1.985, "structure_is_from": "the Materials Project"}, {"formula": "RbEu2Br5", "space_group": "P2_1/c", "share_of_atoms": 0.364, "formation_energy_eV_per_atom": -2.277, "structure_is_by_analogy": true}], "energy_above_that_mixture_meV_per_atom": 9}, "structure": {"cell": {"a": 13.194, "c": 16.422}, "sites": [["Rb", "6a", 0, 0, 0.25], ["Rb", "18e", 0.3781, 0, 0.25], ["Eu", "6b", 0, 0, 0], ["Br", "36f", 0.0319, 0.198, 0.3942]], "relaxed_in": "r²SCAN+rVV10", "before_relaxation": {"source": "a guess, made by putting other elements into another crystal's structure, and relaxing or resizing it with learned potentials", "space_group": "R-3c", "cell": {"a": 13.487, "c": 16.597}, "sites": [["Rb", "6a", 0, 0, 0.25], ["Rb", "18e", 0.3742, 0, 0.25], ["Eu", "6b", 0, 0, 0], ["Br", "36f", 0.0273, 0.194, 0.3942]]}}, "notes_on_the_results": {"notes": ["The RbBr in the mixture lies 3 meV per atom below its usual form, which is in space group Fm-3m (COD 9009737).", "The relaxed crystal is itself among the listed phases, one built by analogy with a form of Rb₄YbI₆.", "The magnetic order is undecided, since the lowest states are too close to rank with confidence. The spins lie 8.1 Å or more apart and hardly couple, so they would be paramagnetic at all but the lowest temperatures.", "The band gap is direct, at Γ. Both edges of the gap belong to the majority spin. The valence bands are as high at the zone-boundary point k = (0, 0.5, 1), to within 0.01 eV. r²SCAN puts europium's filled 4f states too high, so the real gap may be much wider than r²SCAN's. Here k is in the reciprocal axes of the conventional cell."], "on_the_method": {"known_error": "On compounds with a large volume per atom in our tests, it missed measured formation enthalpies by 0.06 eV per atom and volumes by 1.7% on average. Its competing phases and elements may have used any of our builds. Put on one zero, their energies agreed within 0.13 meV per atom in nine of ten, but about one magnetic run in fifty ended in another state."}}, "run_times": {"relaxation_and_ground_state": ["The learned potential PET-OMat, first guess at the structure, which DFT may not use (22 atoms): 13 s on 4 vCPUs (AMD EPYC).", "r²SCAN+rVV10 single point, 6 runs (spin-polarised): from 7 s (22 atoms, 3×3×3 k-mesh, light settings) to 33 s (44 atoms, 8 k-points, light settings) on 16 vCPUs, summing to 2.1 min.", "r²SCAN+rVV10 single point (22 atoms, 16 k-points, spin-polarised, light settings): 43 s on 4 vCPUs (Intel Xeon).", "r²SCAN+rVV10 relaxation, 5 runs (spin-polarised): from 19 s (22 atoms, 4×4×4 k-mesh, 2 steps) to 1.7 min (44 atoms, 32 k-points, 2 steps) on 16 vCPUs, summing to 3.7 min.", "r²SCAN+rVV10 single point with band energies, 2 runs (22 atoms, 4×4×4 k-mesh, spin-polarised): 35 s (bands at 16 k-points) and 50 s (bands at 24 k-points) on 16 vCPUs (Intel Xeon).", "Together these used 2.0 vCPU-hours."]}}